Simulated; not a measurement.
{"material": "amorphous SiO₂/largely crystalline HfO₂ with an oxide layer of 75% Mg and 25% Ta", "family": "dipole layers between amorphous silica and largely crystalline hafnia", "design": {"dopant": "Mg", "codopant": "Ta", "share": 25}, "added_cations_1e14_per_cm2": {"Mg": 5.44, "Ta": 1.81}, "method": "Learned potentials made this structure. NEP89 quenched the two films, and PET-MAD relaxed them, and then, with every mass set to 25 u, melted the middle of the stack at 5000 K, held it at 3200 K for 4.5 ps, cooled it to 1400 K in 9 ps and then to 100 K, and relaxed it. r²SCAN at 500 eV (PAW, Γ point, dipole correction) then relaxed it for up to 12 steps, towards 0.12 eV/Å. Atoms tagged 0 stayed where the potentials put them, and those tagged 2 moved as one body. The undoped stacks' and crystalline oxides' values were calculated beforehand in the DFT code, with the same PAW files. A threshold shift is the vacuum step of a blank, which is the same stack with a layer of HfO₂, less this stack's.", "check_against_measurements": "This method missed its check: for six elements, differences between mean shifts were 0.32 V off, where 0.25 was allowed and predicting no change gives 0.44. That supports a large change's direction, and not its size. The other quantities are unchecked.", "limits": "There is no silicon channel, gate metal or fixed charge, and the layer was put at the interface by hand. The potentials have no explicit long-range electrostatics. PET-MAD's energies favour large dipoles more than r²SCAN's do, so it probably exaggerates differences between layers. The slab's free faces can set its gap. The melt's height is fixed by an assumed volume for each oxide, which the added thickness mostly repeats.", "note": "This is one small glass. Its step scatters from glass to glass by 0.6 to 1.2 V, depending on the layer, so only the mean of many is a prediction. A state's shares are as the DFT code divides it among the atoms, and another division would give other shares.", "zero_of_the_shifts": "The blank only adds HfO₂ to HfO₂, which should shift nothing, yet its vacuum step lies 0.26 ± 0.05 V from that of the stack with no layer, for an unknown cause. So the zero of these shifts is unsure by about that much, and those from the blank were mostly more negative than the measured ones.", "threshold_shift_of_all_cells_V": {"mean": -0.267, "standard_error": 0.081, "cells": 128, "mean_from_the_stack_with_no_layer": -0.003}, "r2SCAN": {"vacuum_step_hafnia_less_silica_eV": -0.737, "slab_gap_eV": 3.489, "highest_filled_state_shares": {"Si": 0.0, "O": 0.95, "Hf": 0.05, "Mg": 0.0, "Ta": 0.0}, "lowest_empty_state_shares": {"Si": 0.03, "O": 0.35, "Hf": 0.05, "Mg": 0.01, "Ta": 0.56}, "threshold_shift_V": -1.042, "largest_force_left_eV_per_angstrom": 0.12, "dopants": {"Mg": {"effective_coordination_number": 4.24, "oxygen_bond_angstrom": 2.047, "share_of_its_oxygens_on_Si": 0.4, "share_of_its_oxygens_on_Hf": 0.7}, "Ta": {"effective_coordination_number": 4.88, "oxygen_bond_angstrom": 1.939, "share_of_its_oxygens_on_Si": 0.45, "share_of_its_oxygens_on_Hf": 0.55}}, "Si_O_Si_bridges": 41, "oxygens_on_one_Si": 14, "O_O_bonds": 0}, "structure_from_the_learned_potentials": {"cell_angstrom": [10.5, 10.5, 28.0], "elements": "Si O O Si O O O O O O O O O O Si O O O O Si O Si O Si O O O Si O O Si O Si Si O O O O O Si O O Si Si Si Si Si O O O O O O Si Si O O O Si Si Si Si O O O O O O Si Si O O O O O Hf O O Hf Hf O O O Hf Hf O Hf O Hf O O Hf O O O O O O O O O O Hf Hf O Hf O Hf Hf Hf O O Hf O O O O O O O O Hf O O O O O O Hf O O Hf O Hf Hf O Hf O Hf Hf Hf O O O O Mg Mg O Mg O O O Mg O Ta O O O Mg Mg O O Ta", "tags": "0110000011001011011111110101001001100110111010111110011011000011000001101222211212122212221112222212212111211111211122111211212112221111222121221111111111111111111", "positions_angstrom": [[5.218, 5.362, 7.791], [2.373, 7.985, 12.865], [8.4, 3.822, 9.286], [4.324, 3.213, 5.902], [1.137, 1.319, 5.717], [6.629, 0.207, 5.92], [0.399, 10.289, 7.872], [4.559, 6.758, 7.232], [0.522, 4.4, 9.293], [1.848, 0.035, 12.04], [2.836, 3.386, 5.26], [2.194, 7.564, 6.448], [0.787, 8.172, 9.783], [7.838, 1.337, 8.037], [0.999, 2.886, 9.012], [9.456, 6.263, 9.963], [4.456, 1.588, 6.03], [9.072, 9.474, 9.523], [6.223, 7.102, 11.175], [5.814, 4.433, 13.6], [5.303, 5.399, 9.41], [4.262, 9.956, 9.203], [3.228, 0.507, 9.809], [8.415, 10.308, 15.439], [0.028, 6.51, 5.299], [2.059, 2.133, 17.262], [10.154, 7.907, 7.453], [0.111, 7.075, 10.803], [5.563, 3.87, 5.026], [4.366, 4.037, 7.324], [2.54, 1.187, 11.086], [4.326, 9.26, 6.079], [7.028, 4.199, 5.727], [9.545, 4.968, 8.949], [10.147, 7.974, 12.105], [3.38, 8.829, 8.444], [7.637, 2.713, 5.936], [5.069, 9.341, 10.454], [3.631, 1.88, 12.052], [1.472, 2.885, 5.996], [3.786, 6.079, 11.531], [8.103, 1.365, 10.486], [6.029, 8.66, 11.565], [0.607, 7.782, 6.129], [2.466, 6.409, 12.381], [0.201, 0.11, 6.25], [8.574, 10.341, 10.82], [2.207, 2.349, 14.275], [9.808, 0.118, 11.836], [10.417, 2.507, 15.754], [5.374, 8.728, 13.059], [1.792, 2.91, 7.588], [9.182, 0.542, 5.939], [5.307, 5.761, 11.002], [8.582, 2.192, 9.178], [9.522, 5.233, 7.349], [5.882, 4.585, 11.939], [1.682, 2.367, 10.384], [10.381, 8.952, 8.685], [7.81, 1.194, 6.435], [5.103, 0.162, 6.472], [3.623, 8.076, 7.018], [10.152, 2.013, 8.854], [7.153, 3.904, 14.22], [5.194, 0.178, 8.079], [0.514, 9.245, 5.415], [6.644, 5.122, 7.022], [0.252, 3.848, 5.523], [9.777, 5.136, 5.762], [3.694, 2.116, 13.668], [1.217, 6.065, 11.407], [8.309, 4.967, 5.04], [1.947, 4.666, 17.223], [5.449, 8.48, 21.15], [5.45, 5.761, 20.965], [1.952, 7.015, 22.547], [1.952, 5.762, 20.965], [7.711, 1.24, 15.261], [7.233, 8.613, 17.615], [5.447, 1.76, 22.539], [7.295, 9.785, 19.276], [3.697, 0.467, 22.903], [3.644, 4.633, 19.354], [7.198, 9.597, 21.436], [0.2, 4.352, 21.453], [1.946, 3.235, 21.157], [3.757, 8.686, 17.533], [7.196, 2.907, 22.973], [8.946, 1.76, 22.541], [8.949, 3.238, 21.16], [3.702, 1.942, 19.217], [2.027, 7.536, 15.01], [7.294, 1.792, 18.747], [7.198, 8.161, 22.969], [1.942, 0.511, 20.952], [8.953, 5.766, 20.971], [8.946, 0.513, 20.952], [1.951, 8.482, 21.149], [0.248, 7.051, 18.992], [0.197, 2.906, 22.974], [5.447, 0.509, 20.951], [7.417, 9.492, 11.557], [3.699, 4.35, 21.446], [3.733, 3.382, 17.708], [0.191, 4.562, 19.292], [5.542, 5.858, 18.781], [3.701, 8.163, 22.968], [1.966, 6.043, 18.814], [8.936, 5.953, 18.864], [0.344, 3.411, 17.524], [7.197, 7.149, 18.978], [5.066, 2.02, 17.094], [5.45, 7.013, 22.548], [9.286, 4.869, 17.058], [3.776, 7.156, 18.85], [2.011, 9.983, 17.227], [7.196, 0.465, 22.908], [3.702, 5.718, 22.92], [3.661, 9.876, 19.237], [8.936, 10.123, 17.038], [7.669, 6.705, 14.76], [3.7, 9.598, 21.432], [7.243, 4.709, 19.331], [9.902, 4.775, 14.469], [7.2, 5.718, 22.926], [2.023, 7.411, 17.019], [8.95, 8.484, 21.158], [0.198, 9.897, 19.29], [8.896, 0.707, 18.91], [5.45, 3.234, 21.154], [0.207, 5.719, 22.929], [1.946, 1.76, 22.54], [0.037, 1.879, 18.772], [5.472, 0.925, 18.808], [5.824, 7.591, 14.832], [3.886, 8.407, 15.299], [0.201, 9.6, 21.434], [0.194, 0.465, 22.909], [8.952, 7.017, 22.554], [1.963, 0.725, 18.844], [7.199, 4.352, 21.451], [2.215, 5.724, 13.881], [3.697, 2.907, 22.969], [0.204, 8.163, 22.967], [4.593, 3.401, 13.968], [1.182, 3.985, 14.478], [8.644, 3.012, 14.935], [5.084, 4.77, 17.248], [5.763, 0.929, 15.676], [5.488, 9.972, 17.335], [1.627, 9.674, 14.508], [8.947, 7.426, 17.179], [1.522, 1.002, 15.661], [4.312, 0.767, 14.342], [9.232, 6.182, 15.511], [0.046, 7.447, 14.995], [7.191, 9.206, 15.441], [5.247, 5.888, 14.12], [3.57, 9.599, 13.562], [0.284, 8.601, 17.761], [9.584, 10.008, 14.354], [5.649, 7.452, 16.937], [0.369, 9.529, 12.965]]}, "structure_after_r2SCAN": {"cell_angstrom": [10.5, 10.5, 28.0], "elements": "Si O O Si O O O O O O O O O O Si O O O O Si O Si O Si O O O Si O O Si O Si Si O O O O O Si O O Si Si Si Si Si O O O O O O Si Si O O O Si Si Si Si O O O O O O Si Si O O O O O Hf O O Hf Hf O O O Hf Hf O Hf O Hf O O Hf O O O O O O O O O O Hf Hf O Hf O Hf Hf Hf O O Hf O O O O O O O O Hf O O O O O O Hf O O Hf O Hf Hf O Hf O Hf Hf Hf O O O O Mg Mg O Mg O O O Mg O Ta O O O Mg Mg O O Ta", "tags": "0110000011001011011111110101001001100110111010111110011011000011000001101222211212122212221112222212212111211111211122111211212112221111222121221111111111111111111", "positions_angstrom": [[5.218, 5.362, 7.791], [2.41, 8.069, 12.659], [8.401, 3.827, 9.281], [4.324, 3.213, 5.902], [1.137, 1.319, 5.717], [6.629, 0.207, 5.92], [0.399, 10.289, 7.872], [4.559, 6.758, 7.232], [0.523, 4.42, 9.276], [2.074, 0.129, 12.023], [2.836, 3.386, 5.26], [2.194, 7.564, 6.448], [0.809, 8.188, 9.765], [7.838, 1.337, 8.037], [1.003, 2.908, 9.005], [9.46, 6.271, 9.944], [4.456, 1.588, 6.03], [9.03, 9.443, 9.445], [6.306, 7.245, 10.967], [5.982, 4.611, 13.528], [5.368, 5.389, 9.382], [4.231, 9.995, 9.174], [3.167, 0.57, 9.666], [8.628, 10.497, 15.168], [0.028, 6.51, 5.299], [2.336, 2.426, 16.937], [10.154, 7.907, 7.453], [0.136, 7.063, 10.763], [5.563, 3.87, 5.026], [4.366, 4.037, 7.324], [2.641, 1.278, 11.0], [4.326, 9.26, 6.079], [7.028, 4.199, 5.727], [9.541, 4.971, 8.943], [10.194, 7.94, 12.061], [3.38, 8.829, 8.444], [7.637, 2.713, 5.936], [5.079, 9.5, 10.446], [3.848, 2.009, 11.798], [1.472, 2.885, 5.996], [3.898, 6.205, 11.409], [8.216, 1.381, 10.498], [6.117, 8.775, 11.447], [0.607, 7.782, 6.129], [2.55, 6.479, 12.22], [0.201, 0.11, 6.25], [8.698, 10.348, 10.765], [2.392, 2.477, 13.958], [10.074, 0.036, 11.592], [10.665, 2.768, 15.45], [5.457, 8.811, 12.924], [1.792, 2.91, 7.588], [9.182, 0.542, 5.939], [5.423, 5.88, 10.923], [8.602, 2.203, 9.16], [9.522, 5.233, 7.349], [6.064, 4.767, 11.879], [1.679, 2.428, 10.393], [10.381, 8.952, 8.685], [7.81, 1.194, 6.435], [5.103, 0.162, 6.472], [3.623, 8.076, 7.018], [10.165, 2.035, 8.804], [7.328, 4.15, 14.178], [5.194, 0.178, 8.079], [0.514, 9.245, 5.415], [6.644, 5.122, 7.022], [0.252, 3.848, 5.523], [9.777, 5.136, 5.762], [3.9, 2.246, 13.419], [1.298, 6.065, 11.284], [8.309, 4.967, 5.04], [2.234, 4.972, 16.901], [5.739, 8.755, 20.834], [5.74, 6.036, 20.65], [2.242, 7.29, 22.231], [2.241, 6.037, 20.65], [7.945, 1.428, 14.948], [7.502, 8.859, 17.358], [5.737, 2.035, 22.223], [7.58, 10.068, 18.975], [3.987, 0.742, 22.588], [3.933, 4.905, 19.028], [7.488, 9.873, 21.12], [0.489, 4.628, 21.137], [2.236, 3.51, 20.841], [4.01, 8.964, 17.28], [7.485, 3.182, 22.657], [9.236, 2.035, 22.226], [9.238, 3.513, 20.844], [3.988, 2.232, 18.905], [2.272, 7.61, 14.86], [7.577, 2.064, 18.41], [7.488, 8.437, 22.653], [2.232, 0.786, 20.636], [9.242, 6.041, 20.656], [9.235, 0.788, 20.637], [2.24, 8.757, 20.833], [0.472, 7.309, 18.734], [0.486, 3.182, 22.659], [5.737, 0.784, 20.636], [7.516, 9.57, 11.537], [3.988, 4.625, 21.13], [4.022, 3.657, 17.381], [0.488, 4.816, 18.966], [5.813, 6.124, 18.468], [3.99, 8.438, 22.652], [2.211, 6.311, 18.536], [9.19, 6.2, 18.548], [0.641, 3.689, 17.203], [7.484, 7.426, 18.731], [5.327, 2.254, 16.775], [5.739, 7.289, 22.232], [9.557, 5.102, 16.722], [4.025, 7.419, 18.564], [2.335, 10.299, 16.94], [7.485, 0.74, 22.592], [3.992, 5.993, 22.604], [3.944, 10.162, 18.95], [9.172, 10.356, 16.753], [7.877, 6.934, 14.378], [3.989, 9.873, 21.116], [7.525, 4.972, 19.0], [10.055, 4.969, 14.1], [7.49, 5.994, 22.61], [2.191, 7.723, 16.842], [9.24, 8.76, 20.842], [0.489, 10.173, 18.973], [9.172, 0.984, 18.606], [5.739, 3.509, 20.838], [0.497, 5.994, 22.613], [2.235, 2.035, 22.224], [0.314, 2.146, 18.429], [5.755, 1.199, 18.498], [6.031, 7.756, 14.646], [4.08, 8.54, 15.105], [0.49, 9.875, 21.118], [0.484, 0.74, 22.593], [9.242, 7.292, 22.238], [2.245, 1.029, 18.544], [7.488, 4.627, 21.135], [2.39, 5.802, 13.716], [3.986, 3.183, 22.653], [0.493, 8.438, 22.652], [4.805, 3.502, 13.805], [1.289, 4.061, 14.144], [8.839, 3.212, 14.739], [5.391, 5.02, 16.93], [5.991, 1.111, 15.383], [5.753, 10.211, 17.047], [1.837, 9.721, 14.374], [9.165, 7.635, 16.841], [1.8, 1.168, 15.4], [4.485, 0.894, 14.11], [9.421, 6.375, 15.154], [0.29, 7.598, 14.684], [7.402, 9.408, 15.174], [5.367, 6.038, 14.044], [3.691, 9.735, 13.378], [0.53, 8.844, 17.502], [9.814, 10.151, 14.132], [5.914, 7.675, 16.73], [0.574, 9.484, 12.843]]}, "run_times": ["melt and quench of 2 cells with the learned potential PET-MAD, 64 runs (163 atoms): 2,509 to 5,820 s each on 4 vCPUs (AMD EPYC, Intel Xeon).", "r²SCAN relaxation, 128 runs (163 atoms): 96 to 949 s each on 16 vCPUs (AMD EPYC, Intel Xeon).", "HSE06 single point, 4 runs (163 atoms): 372 to 1,101 s each on 16 vCPUs (AMD EPYC, Intel Xeon)."]}